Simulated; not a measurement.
{"reaction": "OsCp2 → OsCp + Cp", "what": "Loss of Cp from bis(cyclopentadienyl)osmium as a radical, in the gas", "ligands": {"Cp": "cyclopentadienyl"}, "about": "Each species is calculated as one uncharged molecule in vacuum, in its lowest form found, whatever its form in a real solid, liquid or vapour. Molecules are chosen to fill series, and some have never been made.", "series": ["Loss of Cp from MCp2 as a radical, in the gas"], "method": {"program": "The DFT code, in Gaussian basis sets, with all electrons and scalar relativity (X2C).", "structures": "Shapes, conformers and spins were searched with the learned potential OrbMol-v2. The lowest few of each spin were then relaxed in PBE0-D3(BJ), which also gave the harmonic vibrations. That used x2c-TZVPPall on C and H, and the energies' basis on other atoms.", "energies": "Single points on those structures, each with a search for lower electronic states, in x2c-TZVPPall (quadruple zeta from K on) with added diffuse functions, and with no counterpoise correction. Open shells are unrestricted, and so is a singlet where that lowers it. Each species has the spin that is lowest in ωB97M-V, which is the main method. ωB97M(2) is a double hybrid. Its second-order term can fail badly for a partly filled d shell, above all in the first row.", "CCSD(T)": "On restricted Hartree–Fock orbitals, in x2c-TZVPPall, plus MP2's change on going to x2c-QZVPPall with added diffuse functions. Hf to Hg instead have cc-pwCVTZ-PP and cc-pwCVQZ-PP, with core potentials. The valence is correlated, with any shells just under it, and the rest is frozen. It isn't extrapolated to a complete basis.", "thermal_terms": "An ideal gas at 1 bar, of rigid rotors with PBE0-D3(BJ)'s unscaled harmonic vibrations. The entropy of modes under about 100 cm⁻¹ is damped by Grimme's formula. Only one conformer counts, so entropies and free energies of floppy molecules are rough. All the methods share these terms, and the spin–orbit shift.", "charges_and_bond_orders": "Intrinsic charges and spin populations come from the DFT code's own form of intrinsic atomic orbitals, and bond orders are Wiberg–Mayer indices in similar orbitals.", "spin_orbit_coupling": "Its shift is that of self-consistent two-component PBE0, in a triple-zeta basis with spin–orbit core potentials on heavy atoms. A light degenerate radical has its first-order lowering instead, and a free F, Cl or Br atom has its hydride's shift plus that lowering (an atom's from the DFT code's built-in PBE atom)."}, "check_against_measurements": "This reaction counts as unchecked, as the check had too few cases like it. On 30 measured transition metals' bond enthalpies (nearly all to F, Cl or methyl, and none of them to Zr or Hf), ωB97M-V is off by a mean of 18 kJ/mol (4.8%), and passes the marks that were set beforehand.", "check_of_the_search": "Of 139 random reactions that were searched again, with 2.5 times the effort and other random starts, 0 of 263 species and 2 of 32 saddles came out over 4 kJ/mol lower. The largest fall in a barrier was 41 kJ/mol (13%). The reaction enthalpies moved by a mean of 0.1 kJ/mol (0.04%). That leaves out 1 whose repeat hadn't ended.", "products_less_reactants": {"enthalpy_at_298_K_kJ_per_mol": {"ωB97M-V": 658.0, "PBE0-D3(BJ)": 644.0, "r²SCAN-D4": 624.7, "ωB97M(2)": 678.5, "CCSD(T)": 644.7}, "agreement": "The 5 values agree on its sign. They span 54 kJ/mol, or 8% of ωB97M-V's.", "its_parts_kJ_per_mol": {"ωB97M-V electronic energy": 696.2, "spin–orbit shift": -22.4, "PBE0-D3(BJ) zero-point energy": -22.6, "heating to 298 K": 6.8}, "PBE0-D3(BJ)_entropy_at_298_K_J_per_mol_K": 240, "ωB97M-V_Gibbs_energy_at_1_bar_kJ_per_mol": {"298 K": 587, "500 K": 538, "700 K": 490}, "D3(BJ)_dispersion's_part_of_PBE0's_value_kJ_per_mol": 16.0}, "the_broken_bond_in_PBE0-D3(BJ)": {"ligand": "Cp", "binds": "by 5 of its 5 possible donor atoms", "distances_Å": {"Os–C": [2.174, 2.174, 2.174, 2.174, 2.174]}, "sum_of_those_bonds'_orders": 1.9, "ligand's_intrinsic_charge_e": -0.31, "ligand's_Bader_charge_e": -0.36, "electronic_energy_to_part_the_unrelaxed_fragments_kJ_per_mol": 714, "their_relaxation_afterwards_kJ_per_mol": {"the rest": -10, "the ligand": -22}}, "ceilings_on_the_rate": {"method": "A rough ceiling, as no path was searched: the equilibrium constant, times the rate at which the two products would rejoin if every collision of hard spheres 5 Å across did so, and at most kT/h. A barrier to rejoining, a change of spin or the need to line up makes the real rate lower, perhaps by powers of ten. It's the forward rate alone, in the high-pressure limit, so a small molecule at a reactor's pressure can be far slower, and a surface far faster. The rates aren't checked against measurements, and an error of 10 kJ/mol changes one 8-fold at 300 °C. The methods share their entropies, whose error can be tenfold too, and isn't in the spread.", "200 °C": {"log10_of_the_rate_per_s": {"PBE0-D3(BJ)": -48.8, "r²SCAN-D4": -46.7, "ωB97M(2)": -52.7, "CCSD(T)": -48.9}, "spread_across_methods_in_powers_of_ten": 5.9, "in_ωB97M-V": {"set_by": "the products' parting", "ΔH_kJ_per_mol": 658, "log10_of_the_prefactor_of_exp(−ΔH/RT)_per_s": 22.3}}, "300 °C": {"log10_of_the_rate_per_s": {"PBE0-D3(BJ)": -36.5, "r²SCAN-D4": -34.7, "ωB97M(2)": -39.6, "CCSD(T)": -36.6}, "spread_across_methods_in_powers_of_ten": 4.9, "in_ωB97M-V": {"set_by": "the products' parting", "ΔH_kJ_per_mol": 658, "log10_of_the_prefactor_of_exp(−ΔH/RT)_per_s": 22.2}}, "400 °C": {"log10_of_the_rate_per_s": {"PBE0-D3(BJ)": -27.8, "r²SCAN-D4": -26.3, "ωB97M(2)": -30.5, "CCSD(T)": -27.9}, "spread_across_methods_in_powers_of_ten": 4.2, "in_ωB97M-V": {"set_by": "the products' parting", "ΔH_kJ_per_mol": 657, "log10_of_the_prefactor_of_exp(−ΔH/RT)_per_s": 22.0}}}, "species": [{"species": "OsCp2", "name": "bis(cyclopentadienyl)osmium", "formula": "C10H10Os", "spin": "singlet", "spins_tried": ["singlet", "triplet", "quintet"], "starts_relaxed": {"by the learned potential": 46, "by DFT, until clearly higher": 3}, "in_PBE0-D3(BJ)": {"bonds_to_the_centre": [{"ligand": "Cp", "count": 2, "binds": "by 5 of its 5 possible donor atoms", "distances_Å": {"Os–C": [2.174, 2.174, 2.174, 2.174, 2.174]}, "sum_of_those_bonds'_orders": 1.9, "ligand's_intrinsic_charge_e": -0.31}], "angles_degrees": {"Cp–Os–Cp": [180]}, "centre's_charge_e": {"intrinsic": 0.61, "Bader": 0.72}, "dipole_moment_D": 0.0, "highest_filled_level_eV": -5.81, "orbital_gap_eV": 5.66, "zero_point_energy_kJ_per_mol": 445.9, "entropy_at_298_K_J_per_mol_K": 366, "strongest_harmonic_infrared_bands_[cm⁻¹,km/mol]": [[450, 34], [845, 55], [1024, 33], [1138, 36], [3263, 25]], "atoms_Å": "Os 0.000 0.000 0.000; C 1.322 -1.629 -0.571; C 1.160 -0.745 -1.681; C 1.658 0.538 -1.300; C 2.127 0.447 0.045; C 1.920 -0.892 0.496; H 1.053 -2.673 -0.547; H 0.748 -1.005 -2.642; H 1.687 1.416 -1.924; H 2.573 1.246 0.616; H 2.182 -1.282 1.466; C -1.357 0.014 1.698; C -1.955 -0.716 0.626; C -2.113 0.174 -0.479; C -1.614 1.454 -0.091; C -1.147 1.355 1.255; H -1.120 -0.374 2.675; H -2.248 -1.753 0.652; H -2.547 -0.074 -1.435; H -1.605 2.342 -0.702; H -0.723 2.156 1.839"}}, {"species": "OsCp", "name": "(cyclopentadienyl)osmium", "formula": "C5H5Os", "spin": "doublet", "⟨S²⟩_in_ωB97M-V": 0.751, "spins_tried": ["doublet", "quartet", "sextet"], "starts_relaxed": {"by the learned potential": 78, "by DFT, until clearly higher": 3}, "in_PBE0-D3(BJ)": {"bonds_to_the_centre": [{"ligand": "Cp", "count": 1, "binds": "by 5 of its 5 possible donor atoms", "distances_Å": {"Os–C": [2.109, 2.109, 2.109, 2.109, 2.11]}, "sum_of_those_bonds'_orders": 2.98, "ligand's_intrinsic_charge_e": -0.05}], "centre's_charge_e": {"intrinsic": 0.05, "Bader": 0.14}, "centre's_intrinsic_spin_population": 0.96, "dipole_moment_D": 2.71, "highest_filled_level_eV": -4.26, "orbital_gap_eV": 2.16, "zero_point_energy_kJ_per_mol": 217.9, "entropy_at_298_K_J_per_mol_K": 320, "strongest_harmonic_infrared_bands_[cm⁻¹,km/mol]": [[141, 568], [421, 10], [883, 48], [1013, 14], [1140, 7]], "atoms_Å": "Os 0.000 0.000 0.000; C 0.819 1.335 1.413; C -0.363 1.901 0.838; C -1.458 1.026 1.128; C -0.952 -0.080 1.881; C 0.455 0.110 2.057; H 1.815 1.743 1.344; H -0.414 2.811 0.261; H -2.479 1.161 0.807; H -1.525 -0.926 2.227; H 1.128 -0.566 2.559"}}, {"species": "Cp", "name": "cyclopentadienyl radical", "formula": "C5H5", "smiles": "[CH]1C=CC=C1", "spin": "doublet", "⟨S²⟩_in_ωB97M-V": 0.767}], "run_times": ["search over shapes, conformers and spins, with the learned potential OrbMol-v2, 3 runs (10 to 21 atoms): 20 to 241 s each on 4 vCPUs (AMD EPYC).", "PBE0-D3(BJ) relaxations and vibrations, in the DFT code (21 atoms): 603 s on 16 vCPUs (AMD EPYC).", "single points in four functionals, with PBE0's charges and bond orders, in the DFT code (21 atoms): 162 s on 16 vCPUs (AMD EPYC).", "PBE0-D3(BJ) relaxations and vibrations, in the DFT code (11 atoms): 612 s on 8 vCPUs (AMD EPYC).", "single points in four functionals, with PBE0's charges and bond orders, in the DFT code (11 atoms): 419 s on 8 vCPUs (AMD EPYC).", "PBE0-D3(BJ) relaxations and vibrations, in the DFT code (10 atoms): 28 s on 4 vCPUs (AMD EPYC).", "single points in four functionals, with PBE0's charges and bond orders, in the DFT code (10 atoms): 54 s on 4 vCPUs (AMD EPYC).", "PBE0 single points without and with spin–orbit coupling, in the DFT code (21 atoms): 28 s on 8 vCPUs (AMD EPYC).", "CCSD(T) in a triple-zeta basis, and MP2 in a quadruple-zeta one, in the DFT code (21 atoms): 30 s on one H200.", "PBE0 single points without and with spin–orbit coupling, in the DFT code, 2 runs (10 to 11 atoms): 14 to 101 s each on 4 vCPUs (AMD EPYC).", "CCSD(T) in a triple-zeta basis, and MP2 in a quadruple-zeta one, in the DFT code (11 atoms): 950 s on 16 vCPUs (AMD EPYC).", "CCSD(T) in a triple-zeta basis, and MP2 in a quadruple-zeta one, in the DFT code (10 atoms): 66 s on 8 vCPUs (AMD EPYC).", "PBE0-D3(BJ) single points of the two unrelaxed fragments, in the DFT code (11 atoms): 32 s on 8 vCPUs (AMD EPYC)."]}